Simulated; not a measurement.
{"material": "amorphous SiO₂/largely crystalline HfO₂ with an oxide layer of 50% Mo and 50% Pr", "family": "dipole layers between amorphous silica and largely crystalline hafnia", "design": {"dopant": "Pr", "codopant": "Mo", "share": 50}, "added_cations_1e14_per_cm2": {"Mo": 3.63, "Pr": 3.63}, "method": "Learned potentials made this structure. NEP89 quenched the two films, and PET-MAD relaxed them, and then, with every mass set to 25 u, melted the middle of the stack at 5000 K, held it at 3200 K for 4.5 ps, cooled it to 1400 K in 9 ps and then to 100 K, and relaxed it. r²SCAN in our DFT code at 500 eV (PAW, Γ point, dipole correction) then relaxed it for up to 12 steps, towards 0.12 eV/Å. Atoms tagged 0 stayed where the potentials put them, and those tagged 2 moved as one body. The undoped stacks' and crystalline oxides' values were calculated beforehand in our DFT code, with the same PAW files. A threshold shift is the vacuum step of a blank, which is the same stack with a layer of HfO₂, less this stack's. The learned potential is poor for open 4f shells, so it melted La in place of Pr, and only the DFT relaxation tells the two apart. There Pr is trivalent, with its 4f electrons held in the core, so their levels are left out of the gap.", "check_against_measurements": "This method missed its check: for six elements, differences between mean shifts were 0.32 V off, where 0.25 was allowed and predicting no change gives 0.44. That supports a large change's direction, and not its size. The other quantities are unchecked. No measured shift was compared for Mo. No measured shift was compared for Pr.", "limits": "There is no silicon channel, gate metal or fixed charge, and the layer was put at the interface by hand. The potentials have no explicit long-range electrostatics. PET-MAD's energies favour large dipoles more than r²SCAN's do, so it probably exaggerates differences between layers. The slab's free faces can set its gap. The melt's height is fixed by an assumed volume for each oxide, which the added thickness mostly repeats.", "note": "This is one small glass. Its step scatters from glass to glass by 0.6 to 1.2 V, depending on the layer, so only the mean of many is a prediction. A state's shares are as our DFT code divides it among the atoms, and another division would give other shares.", "caution": "Some of these results are doubtful; see the notes after them.", "zero_of_the_shifts": "The blank only adds HfO₂ to HfO₂, which should shift nothing, yet its vacuum step lies 0.26 ± 0.05 V from that of the stack with no layer, for an unknown cause. So the zero of these shifts is unsure by about that much, and those from the blank were mostly more negative than the measured ones.", "threshold_shift_of_all_cells_V": {"mean": -0.447, "standard_error": 0.077, "cells": 127, "mean_from_the_stack_with_no_layer": -0.185}, "r2SCAN": {"vacuum_step_hafnia_less_silica_eV": -1.478, "slab_gap_eV": 2.456, "highest_filled_state_shares": {"Si": 0.03, "O": 0.95, "Hf": 0.0, "Pr": 0.01, "Mo": 0.0}, "lowest_empty_state_shares": {"Si": 0.02, "O": 0.38, "Hf": 0.01, "Pr": 0.0, "Mo": 0.58}, "threshold_shift_V": -0.544, "largest_force_left_eV_per_angstrom": 0.727, "dopants": {"Mo": {"effective_coordination_number": 4.07, "oxygen_bond_angstrom": 1.793, "share_of_its_oxygens_on_Si": 0.12, "share_of_its_oxygens_on_Hf": 0.47}, "Pr": {"effective_coordination_number": 5.84, "oxygen_bond_angstrom": 2.437, "share_of_its_oxygens_on_Si": 0.27, "share_of_its_oxygens_on_Hf": 0.59}}, "Si_O_Si_bridges": 43, "oxygens_on_one_Si": 10, "O_O_bonds": 0}, "structure_from_the_learned_potentials": {"cell_angstrom": [10.5, 10.5, 30.0], "elements": "Si O Si O Si O Si Si O O O Si O Si O O O Si O O O O Si O Si O O O O Si O O O O O O Si Si Si Si Si O O O O O Si O O O O O O O O O Si O O O Si Si O O O Si O Si O O Si Si O O Hf Hf O O Hf O Hf O O O O Hf Hf O Hf O Hf O O Hf O O O O O Hf O Hf O O O O Hf O O O O Hf O O Hf O O Hf Hf O O Hf O Hf Hf O Hf O O O Hf O O O Hf O O O O O O Hf Hf O O Pr O O Pr O O Pr O O Mo O Mo O O O O O O O O Pr O O Mo Mo", "tags": "01010000111111011111110110011001001011101000011110000010000101001101001012122112212112211222111221112121111122121111221112221212122122122212122211111111111111111111111111", "positions_angstrom": [[3.743, 9.258, 7.25], [5.0, 2.619, 11.116], [0.996, 9.025, 6.409], [2.967, 1.268, 10.444], [5.669, 6.847, 7.416], [3.729, 0.395, 7.464], [1.188, 6.043, 6.089], [9.689, 3.949, 5.858], [9.423, 9.465, 12.405], [4.097, 10.09, 12.023], [9.068, 4.656, 12.262], [8.713, 1.315, 9.293], [1.546, 7.211, 10.117], [1.38, 4.107, 11.042], [6.398, 7.084, 8.841], [10.499, 4.411, 14.321], [1.614, 2.569, 14.968], [8.962, 4.884, 13.896], [0.254, 4.508, 9.903], [8.863, 5.571, 17.006], [5.256, 4.607, 12.783], [0.991, 2.994, 12.213], [3.985, 4.706, 6.211], [6.809, 9.74, 11.621], [0.518, 2.894, 13.818], [5.349, 4.508, 5.285], [6.988, 3.467, 7.118], [8.792, 2.722, 10.142], [1.543, 10.471, 12.715], [10.188, 5.199, 8.524], [9.614, 4.097, 7.485], [8.84, 10.455, 10.153], [8.946, 6.193, 8.808], [3.477, 3.138, 6.449], [1.651, 5.395, 11.972], [4.702, 2.614, 8.531], [5.664, 3.113, 12.491], [0.413, 9.293, 13.071], [3.856, 2.566, 10.007], [4.295, 1.884, 7.146], [8.182, 3.866, 11.148], [2.595, 9.152, 6.101], [4.532, 5.652, 7.461], [8.241, 4.316, 5.152], [0.747, 9.041, 8.019], [2.726, 3.737, 10.174], [1.959, 6.971, 11.71], [8.168, 7.791, 10.672], [0.887, 7.791, 12.65], [8.18, 1.117, 6.114], [0.695, 7.567, 5.742], [9.844, 1.242, 8.124], [0.072, 10.287, 5.92], [0.232, 5.026, 5.272], [1.696, 9.665, 10.441], [2.716, 5.594, 5.686], [6.854, 4.629, 5.967], [5.634, 1.477, 6.334], [7.288, 1.22, 8.525], [7.284, 2.895, 12.125], [9.772, 1.103, 6.472], [8.346, 9.325, 11.202], [5.046, 8.304, 6.914], [3.22, 8.6, 8.643], [7.362, 5.088, 10.426], [7.673, 6.552, 9.721], [6.85, 6.189, 6.477], [1.735, 8.584, 9.262], [0.929, 5.877, 7.7], [10.278, 2.436, 5.674], [2.619, 0.035, 11.446], [7.044, 1.832, 7.029], [5.679, 2.134, 13.766], [3.033, 3.135, 22.835], [5.447, 8.43, 19.177], [1.784, 6.627, 24.421], [5.887, 4.881, 24.845], [7.888, 3.878, 14.582], [3.248, 10.209, 20.72], [0.638, 4.878, 24.848], [1.785, 3.129, 24.421], [4.394, 10.068, 19.174], [8.282, 3.128, 22.835], [7.054, 1.361, 20.75], [5.146, 0.916, 16.756], [9.696, 8.377, 23.317], [7.034, 3.129, 24.422], [1.244, 6.314, 19.843], [0.165, 1.691, 19.562], [0.64, 8.378, 24.842], [4.447, 8.381, 23.317], [5.561, 10.131, 23.032], [3.803, 4.861, 21.059], [2.11, 3.314, 16.839], [9.788, 10.242, 19.204], [0.639, 1.379, 24.844], [8.281, 6.632, 22.835], [9.514, 1.373, 21.232], [6.845, 4.899, 20.409], [0.182, 8.214, 19.504], [3.08, 4.882, 24.793], [3.007, 6.747, 20.685], [0.31, 6.626, 23.032], [3.38, 3.222, 18.589], [1.898, 8.679, 20.399], [9.293, 6.663, 19.272], [8.16, 10.218, 20.656], [4.33, 8.342, 21.172], [0.312, 3.129, 23.031], [3.031, 10.128, 22.833], [6.78, 6.919, 18.279], [9.697, 4.877, 23.318], [1.888, 1.125, 20.332], [9.176, 3.156, 19.183], [7.685, 1.946, 14.269], [9.473, 8.425, 21.193], [8.331, 1.383, 24.793], [1.783, 10.128, 24.418], [7.969, 6.544, 20.75], [4.22, 1.485, 21.239], [0.381, 8.301, 17.51], [9.697, 1.38, 23.317], [5.889, 1.379, 24.847], [7.033, 6.63, 24.42], [3.02, 3.008, 20.585], [3.081, 8.379, 24.792], [10.394, 4.894, 19.184], [3.081, 1.381, 24.786], [0.899, 4.757, 17.401], [8.328, 4.88, 24.79], [4.447, 4.88, 23.318], [9.346, 4.902, 21.188], [8.332, 8.38, 24.793], [8.281, 10.131, 22.836], [7.875, 3.17, 20.742], [5.56, 3.13, 23.033], [3.032, 6.63, 22.835], [5.89, 8.382, 24.844], [7.902, 1.319, 16.272], [0.308, 10.128, 23.031], [6.143, 6.019, 15.842], [4.449, 1.379, 23.316], [7.035, 10.13, 24.422], [5.56, 6.631, 23.03], [7.048, 10.2, 18.607], [10.345, 10.42, 16.557], [8.823, 6.373, 14.467], [2.405, 10.157, 16.771], [5.044, 4.834, 17.983], [1.092, 3.525, 20.132], [8.321, 8.281, 16.276], [4.281, 6.01, 14.101], [9.711, 1.879, 13.929], [2.779, 7.622, 15.531], [7.601, 6.734, 16.638], [4.955, 8.583, 17.067], [5.641, 9.658, 13.083], [4.251, 9.891, 14.58], [6.463, 2.716, 18.388], [6.987, 8.405, 20.551], [4.188, 6.804, 19.07], [5.783, 8.007, 13.486], [0.256, 9.196, 14.68], [3.581, 4.544, 16.204], [6.89, 10.417, 14.096], [0.32, 6.834, 15.685], [3.411, 7.222, 12.288], [0.772, 1.807, 17.637], [6.599, 1.144, 17.584], [3.601, 9.133, 16.045]]}, "structure_after_r2SCAN": {"cell_angstrom": [10.5, 10.5, 30.0], "elements": "Si O Si O Si O Si Si O O O Si O Si O O O Si O O O O Si O Si O O O O Si O O O O O O Si Si Si Si Si O O O O O Si O O O O O O O O O Si O O O Si Si O O O Si O Si O O Si Si O O Hf Hf O O Hf O Hf O O O O Hf Hf O Hf O Hf O O Hf O O O O O Hf O Hf O O O O Hf O O O O Hf O O Hf O O Hf Hf O O Hf O Hf Hf O Hf O O O Hf O O O Hf O O O O O O Hf Hf O O Pr O O Pr O O Pr O O Mo O Mo O O O O O O O O Pr O O Mo Mo", "tags": "01010000111111011111110110011001001011101000011110000010000101001101001012122112212112211222111221112121111122121111221112221212122122122212122211111111111111111111111111", "positions_angstrom": [[3.743, 9.258, 7.25], [4.839, 2.668, 11.207], [0.996, 9.025, 6.409], [2.844, 1.398, 10.25], [5.669, 6.847, 7.416], [3.729, 0.395, 7.464], [1.188, 6.043, 6.089], [9.689, 3.949, 5.858], [9.36, 9.567, 12.27], [4.052, 10.223, 11.738], [9.092, 4.721, 12.085], [8.711, 1.276, 9.279], [1.444, 7.25, 10.066], [1.389, 4.215, 11.004], [6.398, 7.084, 8.841], [10.51, 4.614, 14.168], [1.585, 2.723, 14.767], [9.024, 5.185, 13.672], [0.249, 4.522, 9.88], [8.796, 6.106, 16.707], [5.186, 4.948, 12.449], [0.944, 3.089, 12.114], [3.985, 4.706, 6.211], [6.754, 9.713, 11.463], [0.437, 3.071, 13.692], [5.349, 4.508, 5.285], [6.988, 3.467, 7.118], [8.784, 2.64, 10.19], [1.485, 10.672, 12.524], [10.188, 5.199, 8.524], [9.614, 4.097, 7.485], [8.81, 10.341, 9.99], [8.946, 6.193, 8.808], [3.477, 3.138, 6.449], [1.657, 5.511, 11.939], [4.702, 2.614, 8.531], [5.558, 3.44, 12.421], [0.362, 9.496, 12.877], [3.819, 2.664, 9.972], [4.295, 1.884, 7.146], [8.156, 3.868, 11.077], [2.595, 9.152, 6.101], [4.532, 5.652, 7.461], [8.241, 4.316, 5.152], [0.747, 9.041, 8.019], [2.744, 3.878, 10.142], [1.892, 7.096, 11.643], [8.145, 7.727, 10.688], [0.841, 7.954, 12.579], [8.18, 1.117, 6.114], [0.695, 7.567, 5.742], [9.844, 1.242, 8.124], [0.072, 10.287, 5.92], [0.232, 5.026, 5.272], [1.644, 9.719, 10.35], [2.716, 5.594, 5.686], [6.854, 4.629, 5.967], [5.634, 1.477, 6.334], [7.288, 1.22, 8.525], [7.164, 3.05, 12.087], [9.772, 1.103, 6.472], [8.296, 9.292, 11.095], [5.046, 8.304, 6.914], [3.22, 8.6, 8.643], [7.313, 5.028, 10.299], [7.658, 6.52, 9.701], [6.85, 6.189, 6.477], [1.725, 8.596, 9.228], [0.929, 5.877, 7.7], [10.278, 2.436, 5.674], [2.548, 0.177, 11.264], [7.044, 1.832, 7.029], [5.545, 2.753, 13.868], [2.592, 3.898, 22.294], [5.133, 9.192, 18.749], [1.343, 7.39, 23.88], [5.446, 5.644, 24.304], [7.876, 4.318, 14.413], [2.879, 10.964, 20.196], [0.197, 5.64, 24.307], [1.344, 3.892, 23.88], [4.058, 10.801, 18.682], [7.841, 3.891, 22.294], [6.692, 2.042, 19.699], [4.959, 1.789, 16.724], [9.255, 9.14, 22.776], [6.593, 3.892, 23.881], [0.886, 7.048, 19.345], [-0.198, 2.436, 19.106], [0.199, 9.14, 24.3], [4.006, 9.144, 22.776], [5.12, 10.894, 22.491], [3.436, 5.614, 20.526], [1.927, 3.896, 16.453], [9.508, 10.956, 18.691], [0.198, 2.142, 24.303], [7.84, 7.395, 22.294], [8.993, 2.132, 20.689], [6.394, 5.612, 20.002], [-0.141, 8.922, 19.008], [2.64, 5.645, 24.252], [2.645, 7.51, 20.151], [-0.131, 7.388, 22.491], [3.111, 3.864, 18.152], [1.568, 9.418, 19.873], [8.943, 7.433, 18.793], [7.858, 10.829, 20.073], [3.951, 9.108, 20.666], [-0.129, 3.892, 22.49], [2.59, 10.891, 22.292], [6.509, 7.49, 18.069], [9.256, 5.64, 22.777], [1.484, 1.883, 19.96], [8.874, 3.905, 18.638], [7.492, 2.405, 14.291], [9.113, 9.204, 20.67], [7.89, 2.146, 24.252], [1.342, 10.89, 23.877], [7.554, 7.255, 20.211], [3.869, 2.236, 20.708], [0.096, 8.913, 17.071], [9.256, 2.143, 22.776], [5.448, 2.142, 24.306], [6.592, 7.393, 23.879], [2.621, 3.754, 20.123], [2.64, 9.142, 24.251], [10.055, 5.644, 18.603], [2.64, 2.144, 24.245], [0.782, 5.427, 16.978], [7.887, 5.643, 24.249], [4.006, 5.643, 22.777], [8.929, 5.625, 20.624], [7.891, 9.143, 24.252], [7.84, 10.894, 22.295], [7.497, 3.932, 20.105], [5.12, 3.893, 22.492], [2.591, 7.393, 22.294], [5.449, 9.145, 24.303], [7.71, 1.899, 16.282], [-0.133, 10.891, 22.49], [6.06, 6.413, 15.668], [4.008, 2.142, 22.775], [6.594, 10.892, 23.881], [5.119, 7.394, 22.489], [6.778, 10.68, 18.226], [10.275, 11.077, 16.116], [8.967, 6.726, 14.031], [2.24, 10.654, 16.405], [4.732, 5.536, 17.68], [0.726, 4.271, 19.622], [7.97, 8.717, 15.83], [4.289, 6.346, 13.901], [9.595, 2.115, 13.946], [2.728, 8.131, 15.125], [7.432, 7.228, 16.491], [4.836, 9.235, 16.631], [5.56, 9.975, 12.87], [4.114, 10.576, 14.226], [6.306, 3.744, 18.004], [6.598, 9.1, 20.211], [3.836, 7.567, 18.562], [5.628, 8.424, 13.598], [0.2, 9.545, 14.459], [3.36, 5.145, 15.738], [6.74, 10.936, 13.772], [0.282, 7.319, 15.347], [3.345, 7.467, 12.107], [0.543, 2.484, 17.259], [6.377, 1.938, 17.598], [3.45, 9.694, 15.617]]}, "notes_on_the_results": {"known_limit": "Where our DFT code holds a lanthanide's 4f shell in the core, it uses pslibrary's PAW files with an added f projector. That projector was set by agreement with VASP, so a repeat in VASP isn't wholly independent. "}, "run_times": ["melt and quench of 2 cells with the learned potential PET-MAD, 64 runs (170 atoms): 4,188 to 8,327 s each on 4 vCPUs (AMD EPYC).", "r²SCAN relaxation in our DFT code, 128 runs (170 atoms): 178 to 1,289 s each on 16 vCPUs (AMD EPYC, Intel Xeon).", "HSE06 single point in our DFT code, 4 runs (170 atoms): 519 to 1,327 s each on 16 vCPUs (AMD EPYC, Intel Xeon)."]}